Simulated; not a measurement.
{"film": "amorphous silicon oxycarbide with 9% C and no H", "guest": "Ir", "charge": "0", "method": "Plane-wave PAW DFT in our DFT code, at Γ, in fixed periodic cells with one added atom of the guest. Many starts were proposed by a learned potential, and r²SCAN found every structure here, with a cutoff of 330 eV, coarse grids and a held total spin. Energies are single points at those structures, with a free spin and the program's search for lower electronic states, in r²SCAN, r²SCAN+rVV10 and PBEsol at 570 eV, and in HSE06 and DD-PBE0 at 510 eV. (The cutoffs are smooth, and the program's warnings quote their upper ends, 10% higher.) Another method may prefer another site, spin or path than r²SCAN's. DD-PBE0 is PBE0 with 1/ε∞ of exact exchange, here 0.39. A full shell with a wide gap was tested for a magnetic state only in r²SCAN. There is no spin–orbit coupling, and no thermal or zero-point term. A cell's highest filled and lowest empty Kohn–Sham levels are given where they lie at the guest, shifted for its images, which can put them outside the gap.", "cells": "The film is modelled by 5 periodic cells, with no surface, which were chosen from 12 for a low energy and a wide gap. Each was built from chosen groups, with no dangling bond, by Wooten, Winer and Weaire's bond switching on our own rough springs, at a chosen 2.3 g/cm³, so its chemistry is assumed, and a deposited film has more defects. The learned potential PET-MAD-S 1.6 then relaxed each, with or without a brief anneal, and kept whichever of 50 or more local disturbances lowered it, and r²SCAN+rVV10 relaxed it to zero stress. This record uses 3 of them.", "check_against_measurements": "This film and charge haven't been checked. In the method's main check, which it missed, singly charged ions' barriers in SiO₂ and As₂Se₃ were about a quarter too low. Six looser comparisons were from 56% too low to 31% too high, and four disputed or doubtful measurements were missed by factors of 2 to 9.", "known_errors": "Cells' barriers scatter by a median 21% of their mean. A missed chain leaves a barrier too high, and a missed site too low. Searched twice as hard from another seed, 11 barriers under 2.8 eV moved by a mean of 7% (37% at worst). Higher ones are usually too high: 11 moved by a mean of 12% (39% at worst), mostly downwards. The RPA, at r²SCAN's structures, differed from 113 full shells' barriers by a mean of 4%, and VASP's r²SCAN from 14 barriers by 1%. In cells four times as large, 9 barriers at charge +1 moved by a mean of 1.4%, and 3 other saddles weren't found again. Real films have rarer and deeper traps, and other defects, than a few small cells do.", "film_alone": {"atoms_in_a_cell": {"Si": 42, "C": 10, "O": 64}, "density_g_per_cm3": 2.38, "r²SCAN_permittivity_at_Γ_as_a_median_of_three_cells": {"static": 4.67, "optical": 2.57}, "gap_at_Γ_eV": {"r²SCAN": 5.34, "r²SCAN+rVV10": 5.29, "PBEsol": 4.69, "HSE06": 6.15, "DD-PBE0": 8.11}}, "definitions": "A cell's barrier is the highest top on the lowest chain of hops found that takes the guest from its lowest site to a site at least 10 Å away, and counts from the lowest site. The search, in r²SCAN, pulled the guest from the low sites in many directions, ran elastic bands between some of them, converged the saddles that mattered, and relaxed to both sides of each. The other methods were run only at the first site and r²SCAN's one or two highest tops, so they can miss their own highest. It's that atom's own barrier, with no field and no other defect. The charge is the whole cell's, and the barrier has no correction for its images. The film's strain energy is that of its atoms as they stand, with the guest taken away, over the untouched film. Its lasting change compares the last site with the first, each emptied and relaxed. Two of the film's atoms count as bonded up to 0.33 Å over their covalent radii's sum, unless both are Si, Ge, B or P and they share two or more N, O or C neighbours. A bond is listed as broken or made only if their distance also changes by over 0.5 Å, and a metal's contacts with metals, Si or Ge aren't listed.", "this_charge's_mean_energy_over_the_stablest_at_mid-gap_eV": {"r²SCAN": 0.0, "HSE06": 0.0}, "mean_barrier_eV": {"r²SCAN": 2.54, "r²SCAN+rVV10": 2.54, "PBEsol": 2.47, "HSE06": 2.49, "DD-PBE0": 2.56}, "methods_spread_percent_of_r²SCAN's": 4, "methods_agree_on_the_cells'_order": false, "rates": {"about": "log₁₀ of the rate a second of such a move, from each method's mean barrier, with an assumed prefactor of 10¹³ a second, no field, and the film and the charge unchanged. An error of 0.2 eV is 1.5 powers of ten at 400 °C.", "100 °C": {"r²SCAN": -21.3, "r²SCAN+rVV10": -21.3, "PBEsol": -20.4, "HSE06": -20.6, "DD-PBE0": -21.6, "r²SCAN's_slowest_and_fastest_cells": [-23.0, -18.8]}, "400 °C": {"r²SCAN": -6.0, "r²SCAN+rVV10": -6.0, "PBEsol": -5.5, "HSE06": -5.6, "DD-PBE0": -6.2, "r²SCAN's_slowest_and_fastest_cells": [-7.0, -4.6]}}, "by_cell": {"cell 1": {"search": "5 paths that a learned potential proposed, 364 pulls (71 of them drawing together atoms of the film that had lost a bond) and 17 bands met 129 sites and 26 converged saddles, in 10,179 force calls, of which the last 3,650 gained little or nothing.", "barrier_eV": {"r²SCAN": 2.6, "r²SCAN+rVV10": 2.59, "PBEsol": 2.47, "HSE06": 2.66}, "r²SCAN": {"lowest_site": {"film's_bonds_changed": {"broken": {"Si–C": 2}}, "neighbours_Å": "C 2.06, Si 2.20, O 2.31, Si 2.36, O 2.50, C 2.73", "guest's_Bader_charge_e": -0.71, "cell's_moment_μB": 1.0, "guest's_Hirshfeld_moment_μB": 0.51, "highest_filled_level": {"over_the_film's_valence_edge_eV": 2.21, "share_on_the_guest": 0.39}, "lowest_empty_level": {"over_the_film's_valence_edge_eV": 3.53, "share_on_the_guest": 0.45}, "film's_strain_energy_eV": 4.87, "atoms_within_3.6_Å_of_the_guest_xyz": "C -1.74 0.95 0.55; Si 2.10 0.65 -0.09; O 2.03 -1.01 -0.45; Si 0.38 1.79 -1.49; O -1.01 -1.07 -2.02; Si -1.24 0.44 2.27; C 0.45 0.98 2.51; O -1.32 -1.22 2.20; O 2.06 1.69 -1.36; Si -1.60 2.74 0.33; Si -3.20 0.18 -0.19; O -0.23 1.30 -2.93; Si -0.23 -0.29 -3.23; O 0.62 -2.95 1.45; O -3.02 -1.44 -0.43; O 3.10 1.11 1.06; O 1.34 -0.68 -3.19; Si -2.34 -2.01 -1.79; Si 2.25 -2.52 -1.15"}, "highest_top": {"distance_from_the_lowest_site_Å": 2.5, "film's_bonds_changed_since_then": {"broken": {"Si–C": 1}, "made": {"Si–C": 1}}, "guest's_Bader_charge_e": -0.62, "cell's_moment_μB": 1.0, "guest's_Hirshfeld_moment_μB": 0.63, "highest_filled_level": {"over_the_film's_valence_edge_eV": 1.51, "share_on_the_guest": 0.18}, "lowest_empty_level": {"over_the_film's_valence_edge_eV": 2.61, "share_on_the_guest": 0.55}, "film's_strain_energy_eV": 5.93, "atoms_within_3.6_Å_of_the_guest_xyz": "C -0.93 1.55 0.67; O 1.86 -1.00 0.12; Si 0.62 0.62 -2.03; Si 2.20 0.64 -0.13; O -0.73 -2.50 -0.58; Si -2.54 0.91 0.03; Si -0.35 1.13 2.45; O -2.62 -0.74 0.10; O 0.45 -0.81 -2.73; O -0.59 -0.47 2.78; O 2.18 1.05 -1.72; Si -2.12 -2.26 0.28; Si 2.24 -1.93 1.44; C 1.41 1.60 2.58; O 0.91 -2.52 2.07; O -0.06 1.78 -2.89; Si -0.86 3.35 0.31; Si -0.50 -2.10 2.77; O -1.73 -2.57 1.82"}, "hops": [{"top_eV": 2.42, "next_site_eV": 1.76, "neighbours_there_Å": "C 2.02, O 2.17, Si 2.20, O 2.28, O 2.66", "guest_moves_Å": 2.4, "film's_largest_move_Å": 1.1}, {"top_eV": 2.6, "next_site_eV": 0.65, "neighbours_there_Å": "C 2.06, C 2.15, Si 2.27, Si 2.30, Si 2.43, Si 2.45, C 2.56", "guest_moves_Å": 2.8, "film's_largest_move_Å": 1.0, "lesser_sites_passed": 3}, {"top_eV": 2.3, "neighbours_at_the_top_Å": "C 1.78, Si 2.27, Si 2.29, Si 2.50", "next_site_eV": 0.27, "neighbours_there_Å": "C 1.89, Si 2.25, Si 2.26, O 2.39, O 2.56", "guest_moves_Å": 2.4, "film's_largest_move_Å": 0.8, "lesser_sites_passed": 2}, {"top_eV": 1.28, "neighbours_at_the_top_Å": "C 1.94, O 2.18, Si 2.29, Si 2.37", "next_site_eV": 0.5, "neighbours_there_Å": "C 1.99, Si 2.22, O 2.26, O 2.50, Si 3.10", "guest_moves_Å": 1.3, "film's_largest_move_Å": 1.2}, {"top_eV": 2.57, "neighbours_at_the_top_Å": "O 2.21, O 2.22, Si 2.33, Si 2.38, C 2.55, O 2.56, Si 2.82", "next_site_eV": 1.71, "neighbours_there_Å": "O 2.04, O 2.19, Si 2.33, O 2.47, Si 2.48, O 2.54", "guest_moves_Å": 1.8, "film's_largest_move_Å": 1.0, "lesser_sites_passed": 1}, {"top_eV": 2.41, "neighbours_at_the_top_Å": "O 2.08, O 2.12", "next_site_eV": 1.27, "neighbours_there_Å": "O 1.88, O 2.16, Si 2.22", "guest_moves_Å": 2.9, "film's_largest_move_Å": 1.1, "lesser_sites_passed": 2}], "film's_bonds_changed_at_the_end": {"broken": {"Si–Si": 1, "Si–O": 1}, "made": {"Si–C": 2}}, "lasting_change_in_the_film_eV": 0.0}}, "cell 2": {"search": "9 paths that a learned potential proposed, 207 pulls (31 of them drawing together atoms of the film that had lost a bond) and 15 bands met 102 sites and 38 converged saddles, in 9,746 force calls, of which the last 3,954 gained little or nothing.", "barrier_eV": {"r²SCAN": 2.35, "r²SCAN+rVV10": 2.36, "PBEsol": 2.27, "HSE06": 2.26, "DD-PBE0": 2.32}, "r²SCAN": {"lowest_site": {"film's_bonds_changed": {"broken": {"Si–C": 2}}, "neighbours_Å": "C 1.89, Si 2.26, Si 2.29", "guest's_Bader_charge_e": -0.93, "cell's_moment_μB": 1.0, "guest's_Hirshfeld_moment_μB": 0.43, "highest_filled_level": {"over_the_film's_valence_edge_eV": 1.73, "share_on_the_guest": 0.42}, "lowest_empty_level": {"over_the_film's_valence_edge_eV": 3.11, "share_on_the_guest": 0.42}, "film's_strain_energy_eV": 4.89}, "highest_top": {"distance_from_the_lowest_site_Å": 8.7, "film's_bonds_changed_since_then": {"made": {"Si–C": 2}}, "neighbours_Å": "O 1.95, O 2.17, Si 2.37", "guest's_Bader_charge_e": -0.06, "cell's_moment_μB": 1.0, "guest's_Hirshfeld_moment_μB": 0.89, "highest_filled_level": {"over_the_film's_valence_edge_eV": 1.69, "share_on_the_guest": 0.89}, "lowest_empty_level": {"over_the_film's_valence_edge_eV": 3.08, "share_on_the_guest": 0.8}, "film's_strain_energy_eV": 2.1, "atoms_within_3.6_Å_of_the_guest_xyz": "O -1.14 1.18 -1.06; O 0.72 -0.51 1.98; Si -0.58 2.29 0.24; Si -1.33 0.02 -2.32; O -0.75 1.98 1.86; Si -0.26 0.74 2.78; O 0.81 3.15 -0.04; Si 0.89 -2.16 2.47; O -0.47 -1.12 -3.20; O -2.79 -0.66 -2.02; O -0.18 -3.14 1.73"}, "hops": [{"top_eV": 1.91, "neighbours_at_the_top_Å": "C 2.12, Si 2.16, O 2.24, Si 2.27, O 2.44, C 2.60", "next_site_eV": 0.48, "neighbours_there_Å": "C 1.96, Si 2.24, Si 2.35, O 2.48, O 2.54", "guest_moves_Å": 4.1, "film's_largest_move_Å": 0.8, "lesser_sites_passed": 2}, {"top_eV": 1.03, "neighbours_at_the_top_Å": "C 1.98, O 2.19, Si 2.19, Si 2.34", "next_site_eV": 0.21, "neighbours_there_Å": "O 1.93, Si 2.15, C 2.16, Si 2.55", "guest_moves_Å": 1.2, "film's_largest_move_Å": 1.6, "lesser_sites_passed": 1}, {"top_eV": 1.34, "neighbours_at_the_top_Å": "O 1.97, O 2.08, Si 2.30", "next_site_eV": 0.86, "neighbours_there_Å": "O 1.92, O 2.19, Si 2.27", "guest_moves_Å": 2.7, "film's_largest_move_Å": 1.5, "lesser_sites_passed": 2}, {"top_eV": 2.02, "top_is": "the highest point of a pull or a band, as no saddle converged", "neighbours_at_the_top_Å": "O 2.02, Si 2.24", "next_site_eV": 1.16, "neighbours_there_Å": "O 1.88, Si 2.21", "guest_moves_Å": 2.4, "film's_largest_move_Å": 0.9, "lesser_sites_passed": 1}, {"top_eV": 2.35, "neighbours_at_the_top_Å": "O 1.95, O 2.17, Si 2.37", "next_site_eV": 1.24, "neighbours_there_Å": "O 1.88, O 1.92, Si 2.38, Si 2.39", "guest_moves_Å": 1.2, "film's_largest_move_Å": 1.4, "lesser_sites_passed": 1}, {"top_eV": 2.28, "neighbours_at_the_top_Å": "O 1.88, Si 2.29, O 2.38, Si 2.55, O 2.66", "next_site_eV": 1.34, "neighbours_there_Å": "O 1.88, Si 2.24, O 2.34, Si 2.62", "guest_moves_Å": 1.3, "film's_largest_move_Å": 0.8}], "film's_bonds_changed_at_the_end": {"broken": {"Si–O": 1}, "made": {"Si–C": 2}}, "lasting_change_in_the_film_eV": 0.0}}, "cell 3": {"search": "12 paths that a learned potential proposed, 404 pulls (126 of them drawing together atoms of the film that had lost a bond) and 9 bands met 209 sites and 59 converged saddles, in 15,977 force calls, of which the last 3,912 gained little or nothing.", "barrier_eV": {"r²SCAN+rVV10": 2.68, "PBEsol": 2.66, "HSE06": 2.56, "DD-PBE0": 2.69}, "r²SCAN": {"lowest_site": {"film's_bonds_changed": {"broken": {"Si–O": 4, "Si–C": 1}, "made": {"Si–O": 4}}, "neighbours_Å": "O 1.92, O 2.09, Si 2.27, Si 2.47", "guest's_Bader_charge_e": -0.15, "cell's_moment_μB": 1.0, "guest's_Hirshfeld_moment_μB": 0.81, "lowest_empty_level": {"over_the_film's_valence_edge_eV": 2.18, "share_on_the_guest": 0.74}, "film's_strain_energy_eV": 3.97, "atoms_within_3.6_Å_of_the_guest_xyz": "O 0.51 1.79 -0.45; O 0.08 -2.06 0.36; Si -1.88 0.27 -1.24; Si 1.24 -1.85 -1.08; O 2.28 -0.61 -1.59; O 2.04 -0.73 1.97; Si 0.57 2.35 -1.97; Si -1.37 -2.80 0.43; O -2.17 1.91 -1.36; O -3.26 -0.17 -0.45; O -2.09 -2.08 1.68; O -0.08 1.45 -3.10; O -2.04 -2.61 -1.04; C -1.81 -0.54 -3.05"}, "highest_top": {"distance_from_the_lowest_site_Å": 9.1, "film's_bonds_changed_since_then": {"broken": {"Si–O": 1}, "made": {"Si–O": 1}}, "neighbours_Å": "O 2.04, O 2.15, Si 2.33, O 2.44, Si 2.52", "guest's_Bader_charge_e": -0.07, "cell's_moment_μB": 1.0, "guest's_Hirshfeld_moment_μB": 0.84, "lowest_empty_level": {"over_the_film's_valence_edge_eV": 3.11, "share_on_the_guest": 0.73}, "film's_strain_energy_eV": 2.94, "atoms_within_3.6_Å_of_the_guest_xyz": "O -1.73 -1.08 -0.18; O 1.76 1.23 -0.06; Si -0.48 -0.98 -2.06; O -0.37 2.39 -0.30; Si 1.49 0.85 -1.85; Si -1.26 1.98 -1.66; C -0.40 0.70 -2.77; O 1.01 -1.56 -2.47; Si 1.26 2.79 -0.41; O -2.78 1.62 -1.19; O 0.14 -3.40 -0.71; O 2.91 0.11 -2.10"}, "hops": [{"top_eV": 2.4, "neighbours_at_the_top_Å": "O 2.07, O 2.15, Si 2.29, O 2.29", "next_site_eV": 0.82, "neighbours_there_Å": "C 1.91, Si 2.22, O 2.32, Si 2.42, O 2.58", "guest_moves_Å": 3.8, "film's_largest_move_Å": 1.1, "lesser_sites_passed": 4}, {"top_eV": 2.63, "neighbours_at_the_top_Å": "C 1.96, O 2.11, Si 2.36, Si 2.46, O 2.56, O 2.63", "next_site_eV": 1.03, "neighbours_there_Å": "C 1.94, O 2.13, Si 2.17, Si 2.23, O 2.34", "guest_moves_Å": 2.1, "film's_largest_move_Å": 1.3, "lesser_sites_passed": 2}, {"top_eV": 1.62, "neighbours_at_the_top_Å": "C 1.87, O 2.10, Si 2.20, Si 2.40", "next_site_eV": 1.12, "neighbours_there_Å": "C 1.92, Si 2.17, Si 2.27, O 2.36, O 2.40, O 2.49, Si 2.49", "guest_moves_Å": 0.5, "film's_largest_move_Å": 0.5, "lesser_sites_passed": 1}, {"top_eV": 2.12, "neighbours_at_the_top_Å": "Si 2.19, O 2.25, O 2.33, C 2.33, Si 2.37, O 2.66", "next_site_eV": 0.74, "neighbours_there_Å": "O 2.01, Si 2.23, O 2.38, O 2.39", "guest_moves_Å": 1.8, "film's_largest_move_Å": 0.9, "lesser_sites_passed": 1}, {"top_eV": 2.65, "neighbours_at_the_top_Å": "O 1.87, Si 2.23", "next_site_eV": 2.04, "neighbours_there_Å": "O 1.89, Si 2.24, O 2.27, Si 2.78", "guest_moves_Å": 3.2, "film's_largest_move_Å": 1.1, "lesser_sites_passed": 1}, {"neighbours_at_the_top_Å": "O 2.04, O 2.15, Si 2.33, O 2.44, Si 2.52", "next_site_eV": 1.09, "neighbours_there_Å": "O 1.91, O 2.25, O 2.32, Si 2.33, Si 2.35", "guest_moves_Å": 2.7, "film's_largest_move_Å": 1.3, "lesser_sites_passed": 1}], "film's_bonds_changed_at_the_end": {"broken": {"Si–O": 1}, "made": {"Si–O": 1}}, "lasting_change_in_the_film_eV": 0.0}}}, "run_times": ["further relaxations at one charge, in r²SCAN at the searches' cutoff, in our DFT code, 3 runs (117 atoms): 122 to 141 s each on one H100.", "a stretch of the search for hops, in r²SCAN at the searches' cutoff, in our DFT code, 6 runs (117 atoms): 888 to 3,353 s each on one H100.", "searches for saddles and their ends with a learned potential, and not DFT, 6 runs (117 atoms): 265 to 579 s each on one shared H100.", "saddles from proposed paths, in r²SCAN at the searches' cutoff, in our DFT code, 3 runs (117 atoms): 149 to 572 s each on one H100.", "single points in r²SCAN, with the search for lower states, in our DFT code, 10 runs (116 to 117 atoms): 114 to 660 s each on 8 vCPUs (AMD EPYC 9755).", "single points in r²SCAN, then r²SCAN+rVV10, then PBEsol, with the search for lower states, in our DFT code, 9 runs (117 atoms): 168 to 255 s each on 8 vCPUs (AMD EPYC 9755).", "single points in HSE06, then DD-PBE0, with the search for lower states, in our DFT code, 8 runs (117 atoms): 25 to 40 s each on one H100.", "relaxations of the film with the guest taken out, in r²SCAN at the searches' cutoff, in our DFT code, 3 runs (116 atoms): 165 to 287 s each on 4 vCPUs (AMD EPYC 9755).", "bands that could complete a lower chain, in r²SCAN at the searches' cutoff, in our DFT code (117 atoms): 123 s on one H100.", "single points in HSE06, then DD-PBE0, with the search for lower states, in our DFT code (117 atoms): 819 s on 16 vCPUs (AMD EPYC 9755)."]}